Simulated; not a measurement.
{"formula": "Dy(NO3)3", "space_group": "P2_1/c", "property": "band gap under pressure", "method": {"name": "r²SCAN+rVV10, from cells of slightly less and more volume with the shape and atoms relaxed, at 0 K", "program": "our DFT code", "known_error": "In our tests of r²SCAN on nine mostly stiff crystals without moments, the gap's dE/d ln V was on average 1.0 eV from the measured one and its dE/dP 7 meV per GPa, though a soft crystal's error per GPa can be many times that; none of those tests used our PAW files with 4f in the core."}, "notes": ["Its molecules, chains or layers are only weakly bound to one another, so the modulus, and any slope per GPa, is rough.", "With 4f held in the core, the band edges are those of the other electrons, and the real crystal may have a 4f level between them.", "The remaining notes are on the crystal's structure and ground state.", "Dy is calculated as trivalent, with its 4f electrons held in the core, so their moment and levels are left out. Its PAW file is pslibrary's, regenerated with an added f projector that was set by agreement with VASP.", "The gap in r²SCAN+rVV10 is usually too narrow, but the 4f levels that are left out, above all Pr's and Tb's, can really lie inside a wide gap, and make the real one narrower still."], "caution": "Some of these results are doubtful; see the notes after them.", "structure": {"cell": {"a": 10.854, "b": 6.087, "c": 9.54, "beta": 93.05}, "sites": [["Dy", "4e", 0.2377, 0.1786, 0.2109], ["N", "4e", 0.0079, 0.1115, 0.6721], ["N", "4e", 0.2891, 0.7297, 0.1947], ["N", "4e", 0.3842, 0.2147, 0.9691], ["O", "4e", 0.0477, 0.2629, 0.0808], ["O", "4e", 0.0787, 0.0691, 0.7778], ["O", "4e", 0.0973, 0.5337, 0.8417], ["O", "4e", 0.2218, 0.6777, 0.601], ["O", "4e", 0.2651, 0.231, 0.9561], ["O", "4e", 0.3143, 0.5314, 0.1868], ["O", "4e", 0.3319, 0.6571, 0.7951], ["O", "4e", 0.4286, 0.1543, 0.0851], ["O", "4e", 0.4436, 0.2391, 0.3678]], "relaxed_in": "r²SCAN+rVV10", "starting_structure": "a calculated one from the Materials Project"}, "values": {"gap_slope_with_pressure_meV_per_GPa": 0.0, "gap_slope_with_log_volume_eV": 0.0, "least_direct_gap_slope_with_log_volume_eV": 0.0, "hydrostatic_bulk_modulus_GPa": 26.1}, "ground_state": {"method": "r²SCAN+rVV10", "program": "our DFT code", "energy_above_hull_meV_per_atom": 0, "band_gap_eV": 3.9, "magnetic_order_without_4f_moments": "none"}, "notes_on_the_results": {"notes": ["With 2% less and more volume (steps of 0.02 in ln V), and the shape and atoms relaxed, the pressure changes by +0.55 and −0.49 GPa, which is a bulk modulus of 26.1 GPa. Each 1% of volume changes a by 0.35%, b by 0.18% and c by 0.45%, and the angles too.", "The r²SCAN+rVV10 gap changes by +1 meV when squeezed and by +1 meV when stretched, so dE/d ln V is 0.00 eV and dE/dP is 0.0 meV per GPa. The two sides differ, so that slope is rough.", "The gap stays direct, so the least direct gap has nearly the same slope.", "A slope of under 1 eV in the volume is within the method's error, so even its sign is unsure."]}, "run_times": {"this_property": ["Our DFT code, r²SCAN+rVV10 relaxation in a fixed cell, 9 runs (52 atoms, 72 k-points): from 30 s (1 step) to 98 s (7 steps) on 16 vCPUs, summing to 9.4 min.", "Our DFT code, r²SCAN+rVV10 single point with band energies, 3 runs (52 atoms, 18 k-points, bands at 26 k-points): 10 to 17 s each on 16 vCPUs (AMD EPYC), summing to 39 s.", "Together these used 2.7 vCPU-hours."]}}